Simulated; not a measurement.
{"material": "amorphous SiO₂/largely crystalline HfO₂ with an oxide layer of Sn, at 3.6×10¹⁴ cations/cm²", "family": "thinner and thicker dipole layers between amorphous silica and largely crystalline hafnia", "design": {"dopant": "Sn", "codopant": null, "share": 50, "cations": 4}, "added_cations_1e14_per_cm2": {"Sn": 3.63}, "method": "Learned potentials made this structure. NEP89 quenched the two films, and PET-MAD relaxed them, and then, with every mass set to 25 u, melted the middle of the stack at 5000 K, held it at 3200 K for 4.5 ps, cooled it to 1400 K in 9 ps and then to 100 K, and relaxed it. r²SCAN at 500 eV (PAW, Γ point, dipole correction) then relaxed it for up to 12 steps, towards 0.12 eV/Å. Atoms tagged 0 stayed where the potentials put them, and those tagged 2 moved as one body. The undoped stacks' and crystalline oxides' values were calculated beforehand in the DFT code, with the same PAW files. A threshold shift is the vacuum step of a blank, which is the same stack with a layer of HfO₂, less this stack's. The blank's layer has as many cations as this one. What HSE06 adds to the blank is taken from a blank with eight. No cell was tested for whether bonds still join the silica to the hafnia.", "check_against_measurements": "At this dose the method failed its check. With La, Al and Y, mean shifts from the blank were 0.165 V off, where predicting no shift gives 0.166, though the three came out in the measured order. From the stack with no layer, which wasn't the check's zero, they were 0.05 V off. The measured values were interpolated or scaled from other doses, and the other elements and quantities are unchecked at this one. No measured shift was compared for Sn.", "limits": "There is no silicon channel, gate metal or fixed charge, and the layer was put at the interface by hand. The potentials have no explicit long-range electrostatics. PET-MAD's energies favour large dipoles more than r²SCAN's do, so it probably exaggerates differences between layers. The slab's free faces can set its gap. The melt's height is fixed by an assumed volume for each oxide, which the added thickness mostly repeats.", "note": "This is one small glass. Its step scatters from glass to glass by 0.6 to 1.2 V, depending on the layer, so only the mean of many is a prediction. A state's shares are as the DFT code divides it among the atoms, and another division would give other shares.", "zero_of_the_shifts": "The blank only adds HfO₂ to HfO₂, which should shift nothing, yet its vacuum step lies 0.21 ± 0.05 V from that of the stack with no layer, for an unknown cause. So the zero of these shifts is unsure by about that much, and those from the blank were mostly more negative than the measured ones. This layer's mean shift is negative from the blank and positive from the stack with no layer, so the calculation doesn't show which way it moves a threshold.", "threshold_shift_of_all_cells_V": {"mean": -0.082, "standard_error": 0.066, "cells": 118, "mean_from_the_stack_with_no_layer": 0.111}, "r2SCAN": {"vacuum_step_hafnia_less_silica_eV": 0.69, "slab_gap_eV": 2.78, "highest_filled_state_shares": {"O": 0.95, "Si": 0.0, "Hf": 0.04, "Sn": 0.01}, "lowest_empty_state_shares": {"O": 0.59, "Si": 0.18, "Hf": 0.01, "Sn": 0.23}, "threshold_shift_V": -2.064, "largest_force_left_eV_per_angstrom": 0.116, "dopants": {"Sn": {"effective_coordination_number": 4.53, "oxygen_bond_angstrom": 2.006, "share_of_its_oxygens_on_Si": 0.65, "share_of_its_oxygens_on_Hf": 0.35}}, "Si_O_Si_bridges": 41, "oxygens_on_one_Si": 13, "O_O_bonds": 0}, "structure_from_the_learned_potentials": {"cell_angstrom": [10.5, 10.5, 28.0], "elements": "O O O O Si O Si O O O O O Si O O Si Si Si O Si Si O O O Si O Si O O Si O O O Si O O O O O Si Si O O Si O O O O O Si Si O O O O O O Si Si O Si O O O Si Si O O Si O O Si O Hf Hf O O O O O O O O O O O O Hf O O Hf Hf O O O Hf Hf O O Hf O Hf Hf O Hf Hf Hf Hf O O Hf O Hf O O O O O O O O O O Hf O O O O Hf Hf Hf Hf O O O O Hf O Hf O O Hf O O O O Sn O Sn O Sn O O O O Sn", "tags": "010011110010000101000110111100010010000011101100100010111111000110101101212112222211122112221222111211121121112222121111211121222112122222212111111111111111", "positions_angstrom": [[7.958, 3.794, 7.733], [6.405, 8.877, 10.117], [5.118, 6.359, 5.433], [9.864, 5.05, 6.182], [2.912, 9.575, 9.74], [0.974, 2.827, 9.939], [2.911, 4.146, 12.477], [5.312, 1.876, 13.19], [9.252, 0.925, 7.885], [0.346, 1.408, 5.752], [4.376, 3.939, 11.745], [6.62, 9.999, 7.747], [1.799, 3.466, 8.696], [5.679, 4.941, 7.522], [5.818, 0.955, 5.574], [10.023, 7.971, 12.097], [1.825, 1.175, 6.429], [6.954, 8.87, 11.672], [1.164, 7.209, 6.64], [4.845, 2.131, 6.125], [5.746, 4.946, 5.889], [5.971, 3.883, 9.748], [8.129, 6.569, 10.268], [1.703, 10.051, 6.435], [1.421, 1.73, 11.089], [4.415, 6.127, 10.415], [7.795, 6.242, 11.882], [7.21, 4.822, 12.215], [5.318, 7.782, 7.763], [0.31, 5.913, 7.214], [3.46, 8.271, 6.088], [2.136, 2.73, 12.196], [8.858, 8.914, 8.914], [5.643, 9.071, 8.696], [3.034, 8.323, 10.794], [2.117, 8.838, 8.513], [7.311, 4.863, 5.425], [4.976, 3.59, 5.373], [1.847, 2.175, 7.717], [2.095, 8.552, 6.915], [9.29, 7.41, 9.496], [0.792, 8.518, 12.866], [8.158, 0.699, 10.307], [9.296, 1.217, 6.255], [3.158, 4.534, 14.03], [3.302, 3.897, 9.258], [4.357, 10.012, 9.014], [9.771, 6.56, 8.24], [6.693, 7.405, 12.255], [6.4, 3.652, 8.206], [5.002, 7.804, 6.163], [8.697, 2.614, 5.679], [10.484, 7.688, 10.55], [8.28, 0.032, 5.706], [0.18, 0.971, 11.74], [10.298, 8.081, 15.497], [2.306, 5.503, 11.683], [8.539, 10.475, 8.976], [5.39, 0.344, 13.726], [3.601, 7.291, 12.996], [6.719, 10.214, 6.11], [3.318, 1.574, 5.851], [5.481, 2.404, 7.635], [8.669, 9.064, 11.76], [10.15, 9.65, 15.172], [8.514, 4.124, 6.237], [2.312, 0.459, 10.398], [6.064, 8.851, 5.485], [4.51, 4.482, 10.213], [1.186, 10.306, 14.959], [1.253, 4.799, 7.947], [3.317, 6.829, 11.453], [6.316, 2.38, 20.803], [8.915, 9.58, 18.418], [7.78, 2.378, 22.196], [2.341, 7.389, 18.62], [10.196, 4.108, 19.013], [1.062, 5.881, 20.807], [1.063, 9.385, 20.803], [1.065, 2.384, 20.813], [9.038, 9.394, 20.606], [3.827, 7.634, 22.562], [7.396, 2.318, 16.858], [10.221, 2.455, 17.001], [2.222, 5.553, 16.793], [6.633, 4.126, 22.625], [3.79, 9.395, 20.607], [1.038, 0.767, 17.234], [4.946, 2.378, 16.99], [3.825, 4.132, 22.573], [5.203, 7.629, 21.097], [7.785, 5.878, 22.195], [5.445, 7.456, 15.108], [1.388, 7.633, 22.615], [9.041, 2.382, 20.614], [5.197, 0.631, 21.095], [6.209, 4.026, 17.109], [1.607, 9.294, 17.347], [2.546, 7.551, 15.363], [10.447, 0.634, 21.098], [4.987, 0.704, 18.974], [5.895, 7.699, 17.011], [3.318, 9.273, 18.535], [6.638, 7.629, 22.621], [3.547, 5.749, 18.497], [6.149, 0.609, 17.197], [7.785, 9.382, 22.192], [3.63, 2.341, 18.498], [10.263, 0.646, 18.939], [2.451, 0.658, 18.733], [2.535, 5.881, 22.192], [6.312, 9.38, 20.807], [2.534, 2.382, 22.201], [9.073, 4.133, 22.569], [2.408, 4.064, 18.888], [1.381, 0.631, 22.624], [2.226, 2.406, 16.917], [4.732, 5.682, 16.818], [7.276, 9.13, 17.33], [7.699, 4.089, 18.586], [9.072, 0.63, 22.57], [9.837, 7.7, 18.738], [4.991, 4.138, 18.914], [8.883, 5.79, 18.462], [6.63, 0.631, 22.621], [7.275, 6.248, 17.403], [3.823, 0.634, 22.569], [1.384, 4.135, 22.627], [10.45, 7.634, 21.093], [8.767, 2.372, 18.409], [1.071, 7.31, 16.892], [10.449, 4.13, 21.101], [7.676, 0.664, 18.718], [9.04, 5.884, 20.61], [9.077, 7.635, 22.563], [3.792, 5.878, 20.609], [2.534, 9.385, 22.191], [3.79, 2.386, 20.615], [5.197, 4.127, 21.1], [10.227, 5.668, 16.99], [6.314, 5.877, 20.81], [1.01, 4.02, 17.422], [4.91, 7.522, 18.892], [6.123, 4.341, 15.025], [9.207, 6.67, 12.636], [8.247, 2.364, 13.045], [8.851, 0.67, 12.375], [9.136, 10.149, 14.045], [2.452, 8.958, 13.97], [4.63, 9.444, 17.082], [6.598, 3.347, 13.422], [6.462, 10.112, 12.572], [3.919, 10.166, 13.51], [6.046, 0.266, 15.173], [9.704, 10.298, 16.627], [4.018, 6.126, 14.886]]}, "structure_after_r2SCAN": {"cell_angstrom": [10.5, 10.5, 28.0], "elements": "O O O O Si O Si O O O O O Si O O Si Si Si O Si Si O O O Si O Si O O Si O O O Si O O O O O Si Si O O Si O O O O O Si Si O O O O O O Si Si O Si O O O Si Si O O Si O O Si O Hf Hf O O O O O O O O O O O O Hf O O Hf Hf O O O Hf Hf O O Hf O Hf Hf O Hf Hf Hf Hf O O Hf O Hf O O O O O O O O O O Hf O O O O Hf Hf Hf Hf O O O O Hf O Hf O O Hf O O O O Sn O Sn O Sn O O O O Sn", "tags": "010011110010000101000110111100010010000011101100100010111111000110101101212112222211122112221222111211121121112222121111211121222112122222212111111111111111", "positions_angstrom": [[7.958, 3.794, 7.733], [6.406, 8.794, 10.072], [5.118, 6.359, 5.433], [9.864, 5.05, 6.182], [2.914, 9.567, 9.735], [0.933, 2.828, 9.9], [2.831, 4.096, 12.382], [5.307, 1.792, 12.974], [9.252, 0.925, 7.885], [0.346, 1.408, 5.752], [4.327, 3.908, 11.707], [6.62, 9.999, 7.747], [1.799, 3.466, 8.696], [5.679, 4.941, 7.522], [5.818, 0.955, 5.574], [9.998, 7.919, 12.046], [1.825, 1.175, 6.429], [6.942, 8.765, 11.625], [1.164, 7.209, 6.64], [4.845, 2.131, 6.125], [5.746, 4.946, 5.889], [5.964, 3.864, 9.738], [8.109, 6.528, 10.214], [1.703, 10.051, 6.435], [1.363, 1.692, 11.02], [4.399, 6.097, 10.355], [7.789, 6.166, 11.827], [7.221, 4.729, 12.096], [5.318, 7.782, 7.763], [0.31, 5.913, 7.214], [3.46, 8.271, 6.088], [2.077, 2.67, 12.126], [8.858, 8.914, 8.914], [5.643, 9.071, 8.696], [3.038, 8.294, 10.742], [2.117, 8.838, 8.513], [7.311, 4.863, 5.425], [4.976, 3.59, 5.373], [1.847, 2.175, 7.717], [2.095, 8.552, 6.915], [9.268, 7.397, 9.486], [0.775, 8.508, 12.755], [8.058, 0.689, 10.253], [9.296, 1.217, 6.255], [3.01, 4.462, 13.93], [3.31, 3.863, 9.217], [4.357, 10.012, 9.014], [9.771, 6.56, 8.24], [6.676, 7.309, 12.213], [6.4, 3.652, 8.206], [5.002, 7.804, 6.163], [8.697, 2.614, 5.679], [10.484, 7.63, 10.51], [8.28, 0.032, 5.706], [0.102, 0.907, 11.582], [10.23, 7.97, 15.29], [2.256, 5.441, 11.538], [8.505, 10.463, 8.949], [5.334, 0.273, 13.548], [3.499, 7.211, 12.919], [6.719, 10.214, 6.11], [3.318, 1.574, 5.851], [5.481, 2.404, 7.635], [8.638, 8.976, 11.65], [10.087, 9.54, 15.004], [8.514, 4.124, 6.237], [2.294, 0.451, 10.345], [6.064, 8.851, 5.485], [4.498, 4.458, 10.189], [1.114, 10.24, 14.807], [1.253, 4.799, 7.947], [3.271, 6.779, 11.375], [6.259, 2.207, 20.558], [8.858, 9.421, 18.204], [7.724, 2.204, 21.95], [2.277, 7.231, 18.399], [10.156, 3.938, 18.751], [1.006, 5.707, 20.561], [1.007, 9.212, 20.557], [1.009, 2.21, 20.567], [8.982, 9.22, 20.36], [3.77, 7.461, 22.316], [7.36, 2.156, 16.64], [10.178, 2.309, 16.748], [2.183, 5.446, 16.5], [6.576, 3.952, 22.38], [3.734, 9.221, 20.361], [0.991, 0.638, 17.007], [4.906, 2.215, 16.769], [3.769, 3.959, 22.327], [5.146, 7.455, 20.851], [7.729, 5.704, 21.949], [5.336, 7.275, 14.907], [1.332, 7.46, 22.369], [8.985, 2.208, 20.368], [5.14, 0.457, 20.85], [6.176, 3.865, 16.929], [1.508, 9.155, 17.169], [2.461, 7.529, 15.248], [10.39, 0.46, 20.852], [4.909, 0.514, 18.726], [5.854, 7.542, 16.792], [3.26, 9.135, 18.304], [6.582, 7.455, 22.376], [3.488, 5.602, 18.29], [6.102, 0.454, 17.004], [7.729, 9.209, 21.946], [3.573, 2.194, 18.254], [10.2, 0.497, 18.705], [2.393, 0.522, 18.491], [2.479, 5.707, 21.946], [6.256, 9.206, 20.561], [2.477, 2.208, 21.955], [9.016, 3.959, 22.324], [2.344, 3.922, 18.613], [1.325, 0.457, 22.379], [2.192, 2.263, 16.656], [4.691, 5.517, 16.636], [7.232, 8.954, 17.111], [7.66, 3.918, 18.376], [9.016, 0.456, 22.325], [9.813, 7.527, 18.466], [4.93, 3.971, 18.688], [8.834, 5.61, 18.23], [6.573, 0.457, 22.375], [7.226, 6.075, 17.183], [3.767, 0.46, 22.323], [1.328, 3.961, 22.381], [10.394, 7.46, 20.848], [8.735, 2.2, 18.175], [0.953, 7.182, 16.735], [10.393, 3.957, 20.855], [7.622, 0.497, 18.496], [8.983, 5.71, 20.364], [9.021, 7.461, 22.317], [3.736, 5.705, 20.364], [2.478, 9.212, 21.945], [3.734, 2.212, 20.369], [5.141, 3.954, 20.855], [10.166, 5.501, 16.744], [6.258, 5.703, 20.564], [0.963, 3.872, 17.142], [4.859, 7.361, 18.648], [6.122, 4.216, 14.875], [9.196, 6.608, 12.575], [8.263, 2.31, 12.955], [8.787, 0.61, 12.268], [9.074, 10.04, 13.879], [2.425, 8.917, 13.861], [4.561, 9.274, 16.834], [6.586, 3.25, 13.291], [6.431, 10.039, 12.443], [3.852, 10.123, 13.304], [5.991, 0.158, 14.977], [9.622, 10.183, 16.431], [3.812, 6.033, 14.837]]}, "run_times": ["melt and quench of 2 cells with the learned potential PET-MAD, 64 runs (156 atoms): 2,024 to 5,084 s each on 4 vCPUs (AMD EPYC, Intel Xeon).", "r²SCAN relaxation, 128 runs (156 atoms): 91 to 918 s each on 16 vCPUs (AMD EPYC, Intel Xeon).", "HSE06 single point, 4 runs (156 atoms): 401 to 711 s each on 16 vCPUs (AMD EPYC, Intel Xeon)."]}